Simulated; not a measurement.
{"series": "Interstitials in the middle of the oxide, in a stack of monoclinic HfO₂(010) between Pt(111) electrodes, by the element", "what_changes": "the element", "about": "These values are gathered from the members' own records, and the series may have further members that aren't given here. A pair of members is compared in the methods that have both. The methods disagree on it if two put it in opposite orders, each by more than any stated margin, and it's otherwise too close to tell if one is within that margin. Signs are counted likewise. A percentage is null where the mean size is within the margin. Agreement between methods doesn't show that they're right.", "quantities": [{"quantity": "the formation energy at the electrode's Fermi level, with atoms from their elements, in eV", "methods_and_checks": ["Plane-wave PAW DFT, with waves that fade out about a cutoff of 510 eV and end at 561, a shifted 2×2×1 k-mesh and 0.2 eV of Gaussian smearing, extrapolated to none. The meta-GGA r²SCAN relaxed all the atoms, and so did the screened hybrid HSE06 for a defect that was put over 3.5 Å into the oxide. The other values, with the meta-GGA LAK's and the GGA PBEsol's, are single points on r²SCAN's structures. Each functional's last run had a search for lower electronic states, and a free spin unless a note says otherwise. A hybrid gives the oxide the widest gap of these, and is the least suited to the metal. Against 10 measured barriers for electrons, in stacks with stoichiometric interfaces, HSE06 was 1.34 eV off on average (42% of their size), mostly too low. That failed our check, as it did no better between like cases than predicting no change. Against 8 measured barriers for electrons, in stacks with oxidised interfaces, HSE06 was 0.80 eV off on average (25% of their size), mostly too low. That failed our check, as it did no better between like cases than predicting no change. A defect's shift of the barrier had the measured sign in 9 of 9 cases in HSE06, as a median over sites, though 7 of those medians were under 0.1 eV. No formation energy or size of a shift was checked. The cell is neutral, so any charge on the defect comes from the electrodes, whose Fermi level sets it. Every value is for this cell's 9.4 × 10¹³ defects per cm², with no correction to a lone defect. Inside the oxide that density favours smaller charges, lowers a positive defect's levels and raises a negative one's. No value has vibrations or temperature."], "members": [{"member": "H, 8.8 Å from the electrode's outer plane at interface 2, in the monoclinic HfO₂", "note": "Its charge state is +1 in HSE06, LAK and r²SCAN. With a free spin HSE06 makes a false magnet of this electrode (0.34 μB on its average atom), so its values here have no spin. With a free spin LAK makes a false magnet of this electrode (0.29 μB on its average atom), so its values here have no spin.", "HSE06": 0.54, "LAK": 0.67, "r²SCAN": 0.65}, {"member": "O, 9.6 Å from the electrode's outer plane at interface 2, in the monoclinic HfO₂", "note": "Its charge state is −2 in HSE06, LAK and r²SCAN. By a continuum model that is good to about a factor of two, with a charge of −2 its periodic copies raise the formation energy by roughly 0.3 eV, against a lone defect's between the same electrodes. With a free spin HSE06 makes a false magnet of this electrode (0.34 μB on its average atom), which its values here include. With a free spin LAK makes a false magnet of this electrode (0.29 μB on its average atom), which its values here include. In HSE06 and LAK the spins of far atoms differ from the clean stack's, which adds noise to that energy.", "HSE06": 0.85, "LAK": 0.73, "r²SCAN": 0.5}], "agreement": {"margin": 0.05, "all methods": {"on_each_member's_sign": {"agree": 2, "disagree": 0}, "on_each_pair's_order": {"agree": 0, "disagree": 1}}, "LAK against HSE06": {"on_each_member's_sign": {"agree": 2, "disagree": 0}, "on_each_pair's_order": {"agree": 1, "disagree": 0}, "mean_difference": 0.005, "mean_absolute_difference_as_percent_of_the_mean_size": 18.0, "mean_absolute_difference_in_changes_between_members_as_percent_of_their_mean_size": 80.6}, "r²SCAN against HSE06": {"on_each_member's_sign": {"agree": 2, "disagree": 0}, "on_each_pair's_order": {"agree": 0, "disagree": 1}, "mean_difference": -0.12, "mean_absolute_difference_as_percent_of_the_mean_size": 33.1, "mean_absolute_difference_in_changes_between_members_as_percent_of_their_mean_size": 148.4}}}]}